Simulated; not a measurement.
{"material": "amorphous SiO₂/largely crystalline HfO₂ with an oxide layer of 75% Ta and 25% Be", "family": "dipole layers between amorphous silica and largely crystalline hafnia", "design": {"dopant": "Ta", "codopant": "Be", "share": 25}, "added_cations_1e14_per_cm2": {"Be": 1.81, "Ta": 5.44}, "method": "Learned potentials made this structure. NEP89 quenched the two films, and PET-MAD relaxed them, and then, with every mass set to 25 u, melted the middle of the stack at 5000 K, held it at 3200 K for 4.5 ps, cooled it to 1400 K in 9 ps and then to 100 K, and relaxed it. r²SCAN at 500 eV (PAW, Γ point, dipole correction) then relaxed it for up to 12 steps, towards 0.12 eV/Å. Atoms tagged 0 stayed where the potentials put them, and those tagged 2 moved as one body. The undoped stacks' and crystalline oxides' values were calculated beforehand in the DFT code, with the same PAW files. A threshold shift is the vacuum step of a blank, which is the same stack with a layer of HfO₂, less this stack's.", "check_against_measurements": "This method missed its check: for six elements, differences between mean shifts were 0.32 V off, where 0.25 was allowed and predicting no change gives 0.44. That supports a large change's direction, and not its size. The other quantities are unchecked. No measured shift was compared for Be.", "limits": "There is no silicon channel, gate metal or fixed charge, and the layer was put at the interface by hand. The potentials have no explicit long-range electrostatics. PET-MAD's energies favour large dipoles more than r²SCAN's do, so it probably exaggerates differences between layers. The slab's free faces can set its gap. The melt's height is fixed by an assumed volume for each oxide, which the added thickness mostly repeats.", "note": "This is one small glass. Its step scatters from glass to glass by 0.6 to 1.2 V, depending on the layer, so only the mean of many is a prediction. A state's shares are as the DFT code divides it among the atoms, and another division would give other shares.", "zero_of_the_shifts": "The blank only adds HfO₂ to HfO₂, which should shift nothing, yet its vacuum step lies 0.26 ± 0.05 V from that of the stack with no layer, for an unknown cause. So the zero of these shifts is unsure by about that much, and those from the blank were mostly more negative than the measured ones. This layer's mean shift is negative from the blank and positive from the stack with no layer, so the calculation doesn't show which way it moves a threshold.", "threshold_shift_of_all_cells_V": {"mean": -0.051, "standard_error": 0.069, "cells": 128, "mean_from_the_stack_with_no_layer": 0.214}, "r2SCAN": {"vacuum_step_hafnia_less_silica_eV": -1.186, "slab_gap_eV": 3.841, "highest_filled_state_shares": {"O": 0.95, "Si": 0.0, "Hf": 0.05, "Ta": 0.0, "Be": 0.0}, "lowest_empty_state_shares": {"O": 0.33, "Si": 0.0, "Hf": 0.07, "Ta": 0.59, "Be": 0.0}, "threshold_shift_V": -0.364, "largest_force_left_eV_per_angstrom": 0.119, "dopants": {"Be": {"effective_coordination_number": 3.4, "oxygen_bond_angstrom": 1.604, "share_of_its_oxygens_on_Si": 0.43, "share_of_its_oxygens_on_Hf": 0.57}, "Ta": {"effective_coordination_number": 4.63, "oxygen_bond_angstrom": 1.907, "share_of_its_oxygens_on_Si": 0.26, "share_of_its_oxygens_on_Hf": 0.48}}, "Si_O_Si_bridges": 44, "oxygens_on_one_Si": 8, "O_O_bonds": 0}, "structure_from_the_learned_potentials": {"cell_angstrom": [10.5, 10.5, 29.0], "elements": "O O Si O O O O O O O Si O O O Si Si O O Si Si O O Si Si O O Si O Si Si O Si Si Si Si Si O Si Si O Si O Si O O O O O Si O O O O O O Si O O O O O O O Si O O Si O O O O O Hf O O Hf O O O O O Hf Hf Hf O Hf O O O O Hf O O O Hf O O Hf Hf O O O O O O O Hf O O O Hf Hf Hf O O O O O O O O Hf O O O Hf Hf Hf O Hf O Hf O O Hf O O O O Hf Hf Hf O O O O O O Ta O O Ta O O O O Ta O O Ta O O Ta O Be Ta Be O O", "tags": "0101110100101101000010010111110001110000000001010000111101111101111110002112122122111122222122111122112112122111211221212211211212222112112212211111111111111111111111111", "positions_angstrom": [[8.918, 8.432, 8.262], [1.023, 4.956, 11.684], [9.775, 1.052, 7.029], [7.448, 9.942, 10.074], [9.525, 8.751, 11.152], [5.202, 0.704, 11.023], [4.837, 8.443, 7.86], [9.887, 4.848, 13.716], [6.283, 1.078, 8.476], [0.777, 1.049, 6.441], [6.723, 7.993, 13.34], [5.702, 6.305, 5.432], [1.176, 9.748, 10.007], [5.187, 6.651, 9.905], [7.134, 6.383, 6.304], [2.325, 8.683, 10.66], [3.78, 4.45, 5.177], [2.109, 9.531, 5.316], [1.842, 8.138, 6.158], [5.511, 2.351, 7.831], [5.914, 4.26, 14.444], [2.535, 3.349, 7.131], [4.111, 5.93, 5.828], [8.039, 3.665, 10.31], [6.579, 3.515, 7.608], [2.104, 7.044, 10.393], [0.721, 0.79, 9.639], [4.534, 2.688, 12.466], [9.51, 9.103, 12.77], [8.463, 8.661, 9.855], [4.159, 5.885, 7.452], [8.142, 3.76, 7.33], [2.794, 3.078, 8.7], [0.805, 1.211, 12.354], [2.317, 5.457, 10.825], [10.432, 4.028, 12.402], [8.94, 2.442, 6.729], [2.239, 0.499, 6.015], [9.228, 8.556, 6.672], [8.087, 7.658, 5.902], [5.133, 6.892, 8.295], [8.111, 5.044, 6.305], [3.501, 2.99, 5.866], [4.367, 2.756, 8.899], [4.866, 2.257, 6.356], [0.051, 1.416, 10.95], [2.849, 6.98, 5.509], [6.869, 4.751, 10.643], [3.508, 9.333, 8.19], [3.264, 0.193, 7.296], [6.653, 6.576, 7.847], [2.259, 8.384, 7.727], [7.753, 7.246, 10.12], [3.592, 5.182, 11.81], [0.486, 2.639, 13.09], [4.078, 1.158, 12.205], [0.204, 7.961, 6.215], [2.419, 4.427, 9.55], [7.417, 2.166, 10.473], [6.578, 6.761, 12.285], [2.731, 8.828, 12.191], [2.41, 1.176, 11.973], [8.663, 4.085, 8.841], [6.56, 0.824, 10.08], [3.564, 9.326, 9.788], [9.183, 3.822, 11.426], [6.585, 6.338, 10.719], [1.918, 1.784, 9.156], [9.142, 6.214, 16.154], [9.102, 10.183, 6.42], [2.8, 1.732, 5.084], [9.939, 0.973, 8.649], [10.271, 8.111, 23.49], [4.837, 10.455, 19.931], [5.067, 5.3, 20.08], [6.77, 2.863, 23.492], [1.477, 2.736, 20.101], [1.524, 4.156, 23.864], [3.271, 1.388, 22.102], [8.582, 7.99, 19.924], [10.269, 9.363, 21.906], [3.271, 2.862, 23.49], [5.238, 1.306, 18.342], [8.533, 1.301, 18.721], [1.906, 1.353, 16.443], [10.223, 9.147, 19.755], [8.521, 1.718, 23.916], [3.271, 6.639, 22.104], [6.772, 6.638, 22.104], [8.519, 9.406, 23.864], [8.521, 5.526, 22.391], [8.533, 0.025, 20.306], [10.272, 6.64, 22.1], [1.52, 1.716, 23.914], [2.71, 3.208, 16.483], [3.588, 7.198, 18.671], [5.041, 8.0, 20.418], [10.266, 3.958, 19.805], [3.271, 8.112, 23.491], [5.02, 1.716, 23.915], [1.491, 10.469, 20.282], [3.809, 8.464, 15.952], [10.27, 1.389, 22.103], [3.916, 6.12, 14.224], [2.644, 9.909, 18.115], [5.021, 6.966, 23.916], [1.752, 6.321, 18.432], [6.77, 9.362, 21.907], [10.27, 4.113, 21.909], [1.181, 9.379, 15.739], [6.725, 9.022, 19.796], [8.458, 6.564, 18.424], [6.772, 8.111, 23.491], [1.649, 5.24, 20.248], [7.26, 4.923, 17.946], [5.016, 4.157, 23.864], [8.517, 4.158, 23.866], [10.176, 0.064, 18.328], [6.771, 1.389, 22.104], [2.807, 4.606, 17.996], [8.523, 6.966, 23.916], [5.021, 0.276, 22.391], [1.342, 7.935, 19.661], [3.219, 2.124, 18.423], [3.27, 4.112, 21.906], [3.299, 3.744, 19.819], [6.799, 3.959, 19.751], [1.519, 0.276, 22.389], [3.071, 3.59, 14.555], [5.02, 5.526, 22.392], [5.02, 9.406, 23.864], [8.519, 0.277, 22.391], [6.77, 4.111, 21.908], [10.223, 2.528, 18.304], [1.346, 1.25, 18.688], [1.519, 9.407, 23.862], [8.179, 3.504, 15.783], [8.44, 5.326, 20.213], [3.271, 9.361, 21.907], [10.271, 2.862, 23.492], [3.291, 8.89, 19.859], [1.52, 5.526, 22.392], [1.519, 6.966, 23.916], [8.475, 2.771, 20.107], [6.9, 10.479, 18.343], [9.724, 8.149, 17.611], [7.853, 9.118, 13.048], [9.991, 8.081, 13.986], [9.696, 4.556, 15.536], [0.816, 3.923, 16.131], [5.158, 8.422, 13.55], [4.285, 4.313, 13.395], [10.478, 10.436, 13.016], [6.532, 7.379, 18.572], [10.294, 5.462, 18.448], [6.918, 2.5, 18.023], [2.95, 10.158, 16.319], [5.366, 5.781, 16.52], [1.353, 6.759, 16.413], [0.041, 7.926, 15.882], [4.165, 0.193, 13.483], [4.59, 0.487, 16.592], [6.341, 4.111, 16.354], [4.843, 3.092, 16.718], [5.069, 6.796, 19.334], [4.955, 7.148, 15.288], [3.937, 9.243, 13.022], [6.847, 7.35, 14.844], [5.138, 2.746, 19.906]]}, "structure_after_r2SCAN": {"cell_angstrom": [10.5, 10.5, 29.0], "elements": "O O Si O O O O O O O Si O O O Si Si O O Si Si O O Si Si O O Si O Si Si O Si Si Si Si Si O Si Si O Si O Si O O O O O Si O O O O O O Si O O O O O O O Si O O Si O O O O O Hf O O Hf O O O O O Hf Hf Hf O Hf O O O O Hf O O O Hf O O Hf Hf O O O O O O O Hf O O O Hf Hf Hf O O O O O O O O Hf O O O Hf Hf Hf O Hf O Hf O O Hf O O O O Hf Hf Hf O O O O O O Ta O O Ta O O O O Ta O O Ta O O Ta O Be Ta Be O O", "tags": "0101110100101101000010010111110001110000000001010000111101111101111110002112122122111122222122111122112112122111211221212211211212222112112212211111111111111111111111111", "positions_angstrom": [[8.918, 8.432, 8.262], [1.01, 5.086, 11.577], [9.775, 1.052, 7.029], [7.381, 9.968, 10.074], [9.548, 8.907, 11.04], [5.176, 0.751, 11.121], [4.837, 8.443, 7.86], [9.896, 5.168, 13.594], [6.283, 1.078, 8.476], [0.777, 1.049, 6.441], [6.731, 8.226, 13.206], [5.702, 6.305, 5.432], [1.183, 9.836, 10.016], [5.202, 6.718, 9.903], [7.134, 6.383, 6.304], [2.321, 8.772, 10.648], [3.78, 4.45, 5.177], [2.109, 9.531, 5.316], [1.842, 8.138, 6.158], [5.511, 2.351, 7.831], [6.042, 4.602, 14.256], [2.535, 3.349, 7.131], [4.111, 5.93, 5.828], [8.012, 3.719, 10.313], [6.579, 3.515, 7.608], [2.11, 7.145, 10.338], [0.725, 0.856, 9.629], [4.641, 2.816, 12.484], [9.525, 9.328, 12.627], [8.441, 8.726, 9.818], [4.159, 5.885, 7.452], [8.142, 3.76, 7.33], [2.794, 3.078, 8.7], [0.792, 1.453, 12.306], [2.3, 5.546, 10.712], [10.408, 4.232, 12.359], [8.94, 2.442, 6.729], [2.239, 0.499, 6.015], [9.228, 8.556, 6.672], [8.087, 7.658, 5.902], [5.133, 6.892, 8.295], [8.111, 5.044, 6.305], [3.501, 2.99, 5.866], [4.367, 2.756, 8.899], [4.866, 2.257, 6.356], [0.09, 1.626, 10.878], [2.849, 6.98, 5.509], [6.846, 4.82, 10.649], [3.508, 9.333, 8.19], [3.264, 0.193, 7.296], [6.653, 6.576, 7.847], [2.259, 8.384, 7.727], [7.801, 7.285, 10.117], [3.626, 5.293, 11.622], [0.468, 2.859, 13.06], [4.048, 1.336, 12.26], [0.204, 7.961, 6.215], [2.396, 4.459, 9.487], [7.371, 2.222, 10.484], [6.575, 6.904, 12.251], [2.672, 8.973, 12.184], [2.41, 1.413, 11.948], [8.663, 4.085, 8.841], [6.517, 0.866, 10.108], [3.572, 9.386, 9.782], [9.148, 3.928, 11.424], [6.603, 6.418, 10.705], [1.946, 1.781, 9.119], [9.167, 6.747, 15.905], [9.102, 10.183, 6.42], [2.8, 1.732, 5.084], [9.939, 0.973, 8.649], [10.299, 8.666, 23.156], [4.873, 10.999, 19.619], [5.127, 5.859, 19.779], [6.798, 3.418, 23.158], [1.496, 3.216, 19.755], [1.552, 4.711, 23.53], [3.299, 1.943, 21.769], [8.597, 8.528, 19.624], [10.297, 9.917, 21.572], [3.299, 3.417, 23.156], [5.271, 1.81, 18.023], [8.58, 1.817, 18.395], [1.997, 1.823, 16.105], [10.261, 9.652, 19.424], [8.549, 2.272, 23.583], [3.299, 7.194, 21.771], [6.8, 7.193, 21.77], [8.547, 9.961, 23.53], [8.549, 6.08, 22.058], [8.587, 0.565, 19.977], [10.3, 7.195, 21.767], [1.548, 2.27, 23.581], [2.78, 3.68, 16.238], [3.62, 7.71, 18.347], [5.067, 8.548, 20.077], [10.301, 4.434, 19.48], [3.299, 8.667, 23.158], [5.048, 2.271, 23.582], [1.529, 10.975, 19.927], [3.789, 8.851, 15.627], [10.298, 1.944, 21.77], [4.025, 6.412, 13.982], [2.715, 10.396, 17.72], [5.049, 7.521, 23.582], [1.795, 6.826, 18.157], [6.798, 9.916, 21.574], [10.298, 4.668, 21.576], [1.231, 9.845, 15.43], [6.747, 9.552, 19.472], [8.495, 7.086, 18.141], [6.8, 8.666, 23.157], [1.657, 5.74, 19.929], [7.315, 5.444, 17.675], [5.044, 4.711, 23.531], [8.545, 4.713, 23.532], [10.193, 0.552, 17.979], [6.799, 1.944, 21.771], [2.875, 5.112, 17.733], [8.551, 7.52, 23.583], [5.049, 0.83, 22.058], [1.392, 8.436, 19.395], [3.25, 2.603, 18.133], [3.298, 4.667, 21.572], [3.307, 4.218, 19.52], [6.821, 4.501, 19.465], [1.547, 0.831, 22.055], [3.128, 3.947, 14.304], [5.048, 6.081, 22.058], [5.048, 9.961, 23.531], [8.547, 0.832, 22.057], [6.798, 4.666, 21.574], [10.257, 3.019, 17.966], [1.386, 1.707, 18.31], [1.547, 9.961, 23.528], [8.289, 3.963, 15.644], [8.488, 5.871, 19.9], [3.299, 9.915, 21.573], [10.299, 3.417, 23.158], [3.306, 9.433, 19.499], [1.548, 6.081, 22.058], [1.547, 7.52, 23.583], [8.503, 3.298, 19.776], [6.945, 11.008, 18.025], [9.893, 8.6, 17.417], [7.88, 9.332, 12.912], [10.075, 8.311, 13.775], [9.78, 5.047, 15.442], [0.944, 4.416, 15.896], [5.205, 8.749, 13.324], [4.419, 4.575, 13.202], [10.428, 10.685, 12.908], [6.572, 7.919, 18.229], [10.326, 5.893, 18.084], [6.955, 3.026, 17.703], [3.073, 10.646, 15.863], [5.297, 6.094, 16.369], [1.452, 7.187, 16.113], [0.148, 8.373, 15.647], [3.916, 0.39, 13.608], [4.699, 0.91, 16.296], [6.425, 4.493, 16.161], [4.894, 3.474, 16.467], [5.096, 7.333, 19.015], [4.945, 7.459, 15.144], [3.851, 9.408, 13.022], [6.829, 7.653, 14.735], [5.176, 3.285, 19.577]]}, "run_times": ["melt and quench of 2 cells with the learned potential PET-MAD, 64 runs (169 atoms): 2,091 to 5,476 s each on 4 vCPUs (AMD EPYC, Intel Xeon).", "r²SCAN relaxation, 128 runs (169 atoms): 141 to 1,250 s each on 16 vCPUs (AMD EPYC, Intel Xeon).", "HSE06 single point, 4 runs (169 atoms): 439 to 1,078 s each on 16 vCPUs (AMD EPYC, Intel Xeon)."]}